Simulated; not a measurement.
{"formula": "LiScF4", "space_group": "I4_1/a", "property": "surface energy and band edges", "of": {"face": "(1 0 1)", "termination": "F, with Li at 0.43 Å beneath it as cut"}, "method": {"name": "r²SCAN on a slab, with HSE06 for the band edges that are marked so", "program": "dft", "known_error": "In our tests on ten faces, ionisation energies were on average 0.4 eV off in HSE06 and 0.8 in r²SCAN, and up to 1.1 and 1.7 too low (MgO), and seven faces' affinities 0.3 and 0.4 eV off on average, and up to 0.9 and 1.2; the surface energy is untested."}, "notes": ["The band edges are the crystal's own, and leave out the face's states in the gap.", "The cut breaks 7.2 Li–F (1.86 Å) and 7.2 Sc–F (2.09 Å) bonds per nm², for the two new faces together.", "The slab is bare and stoichiometric. A learned potential (PET-OMat) chose its cut and starting positions, from which r²SCAN relaxed it, with its middle held. A reconstruction may have been missed.", "The remaining notes are on the crystal's structure and ground state.", "The measured crystal that matches it was made under high pressure, and may be only metastable at normal pressure.", "The gap of a halide in r²SCAN is typically 25 to 35% too narrow, by our tests."], "caution": "Some of these results are doubtful; see the notes after them.", "values": {"surface_energy_J_per_m2": 0.65, "ionisation_energy_eV": 9.66, "electron_affinity_eV": 2.66, "ionisation_energy_hse06_eV": 10.81, "electron_affinity_hse06_eV": 1.96, "gap_at_face_eV": 6.37, "filled_surface_states_above_valence_top_eV": 0.52, "empty_surface_states_below_conduction_bottom_eV": 0.11, "tensile_surface_stress_averaged_over_directions_N_per_m": 0.4, "outer_atoms_move_out_from_slab_middle_A": {"F": -0.07}}, "structure": {"origin_choice": 2, "cell": {"a": 4.971, "c": 10.05}, "sites": [["Li", "4a", 0, 0.25, 0.125], ["Sc", "4b", 0, 0.25, 0.625], ["F", "16f", 0.1761, 0.0379, 0.7949]], "relaxed_in": "r²SCAN", "starting_structure": "a measured one from the Crystallography Open Database", "slab": {"atoms": 60, "thickness_A": 22.3, "surface_cell": {"a": 4.97, "b": 6.13, "gamma": 113.9}}}, "ground_state": {"method": "r²SCAN", "program": "dft", "energy_above_hull_meV_per_atom": 0, "magnetic_order": "none"}, "notes_on_the_results": {"notes": ["The gap is wider than any in our tests, so the band edges may be off by more than in those.", "Another cut of this face gives 0.77 J/m²."]}, "run_times": {"this_property": ["The learned potential PET-OMat, first guess at the structure, which DFT may not use (12 atoms): 10 s on 4 vCPUs (Intel Xeon).", "The learned potential PET-OMat, screening and relaxations of candidate slabs, 3 runs (at most 128 atoms): from 71 s (1 face) to 5.8 min (12 faces) on 16 vCPUs (AMD EPYC), summing to 8.3 min.", "r²SCAN relaxation in a fixed cell, 10 runs (cell with vacuum): from 11 s (36 atoms, 16 k-points, 5 steps) to 41 s (48 atoms, 9 k-points, 9 steps) on 16 vCPUs (Intel Xeon), summing to 4.2 min.", "r²SCAN single point, 10 runs (cell with vacuum): from 9 s (36 atoms, 25 k-points) to 26 s (60 atoms, 20 k-points) on 16 vCPUs (Intel Xeon), summing to 3.1 min.", "r²SCAN single point, 8 runs: from 4 s (12 atoms, 5×5×5 k-mesh) to 24 s (48 atoms, 4 k-points, cell with vacuum) on 4 vCPUs (Intel Xeon), summing to 2.0 min.", "r²SCAN single point with band energies, 5 runs (cell with vacuum): from 28 s (60 atoms, 20 k-points, bands at 29 k-points) to 47 s (48 atoms, 25 k-points, bands at 38 k-points) on 16 vCPUs (Intel Xeon), summing to 3.4 min.", "r²SCAN single point with band energies, 2 runs (12 atoms, bands at 1 k-point): 5 s (75 k-points) and 6 s (4×4×4 k-mesh) on 4 vCPUs (Intel Xeon).", "HSE06 single point with band energies (12 atoms, 4×4×4 k-mesh, bands at 5 k-points): 13 s on 16 vCPUs (AMD EPYC).", "HSE06 single point, 5 runs (cell with vacuum): from 18 s (36 atoms, 6 k-points) to 38 s (48 atoms, 4 k-points) on 16 vCPUs (Intel Xeon), summing to 2.4 min.", "Together these used 5.9 vCPU-hours.", "These runs were for 5 cuts of its faces together."]}}